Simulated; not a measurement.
{"series": "Selective deposition: a molecule's loss from a layer of each inhibitor on aminated monoclinic HfO₂(001), with 3.8 bridging NH₂ and 3.8 bridging OH per nm², by heat", "what_changes": "the inhibitor", "about": "These values are gathered from the members' own records, and the series may have further members that aren't given here. A pair of members is compared in the methods that have both. The methods disagree on it if two put it in opposite orders, each by more than any stated margin, and it's otherwise too close to tell if one is within that margin. Signs are counted likewise. A percentage is null where the mean size is within the margin. Agreement between methods doesn't show that they're right.", "quantities": [{"quantity": "the energy of the fastest reaction's top, from the reactants, in eV", "methods_and_checks": ["Each member is the first loss from one small, full layer, of a molecule from its better-held half (or of the nearest pairs, for a disulfide). A molecule's going back as it came is left out of the losses by heat. Which sorts were searched depends on what lies near those molecules, such as a proton of the face's, so a difference between members may be their packings' doing. A lower path, or another reaction altogether, may exist. Plane-wave PAW DFT on slabs in the DFT code. Learned potentials proposed the structures, r²SCAN+rVV10 converged them, and any other method is a single point on those. Energies have no zero-point terms. The fastest of the searched reactions is taken for each member, by transition-state theory at 250 °C and 10 Pa, so its sort can change along the series. No rate can exceed the gas's collisions with a site. A star marks what is bound to the surface, and an amorphous face is one small patch, whose sites may not be typical. A product can fall back until its by-product leaves, or until a further step uses it up, which is assumed to take a second. An H atom that splits off an arriving molecule on a metal is assumed not to return. This method's transition states missed our check against measurements: r²SCAN+rVV10 put 18 of 19, mostly of small molecules on silicon and metals, lower against the gas than experiments do, and was off by 0.38 eV on average (76% of their mean size, or 3.7 decades in a rate at 250 °C), and rev-vdW-DF2 by 0.30 eV (59%). A second check judged r²SCAN+rVV10's mean errors by pass marks that we fixed beforehand. Its measurements are mostly of small molecules, and its desorptions mostly of weakly bound ones, near 200 K. The 55 free-energy barriers to desorption from metals were 22% off, mostly too high, which passes, but is no better than guessing one value for all (rev-vdW-DF2 was 30% off, mostly too low, and misses). Without Au and Ag r²SCAN+rVV10's error is 32%, which would miss. The 31 on bare oxides and graphite were 18% off, which passes (rev-vdW-DF2 was 29% off, and misses). The 20 prefactors of desorption were 1.5 decades off, mostly too high, which only just passes, but is no better than guessing one value for all. The 16 free-energy barriers to a first reaction on metals were 26% off, mostly too low, which misses (rev-vdW-DF2 was 26% off, mostly too low, and misses). The 14 free-energy barriers to a layer's decomposition on metals were 51% off, mostly too high, which misses, and is no better than guessing one value for all (rev-vdW-DF2 was 50% off, and misses). The worst was four times too high, in a perfect layer that left its fragments no free site, and 3 more layers gave no value. The 10 chances that a precursor reacts at a collision were 4.2 decades off, too high in 8, which misses, and is no better than guessing one value for all (rev-vdW-DF2 was 4.0 decades off, too high in 8, and misses). About half of those references are our estimates from the dose that saturates a face, whereas the calculation is for its best site. The 12 chances that H₂ or CH₄ reacts at a collision with a metal were 1.6 decades off, too high in 12, which passes (rev-vdW-DF2 was 1.0 decades off, too high in 10, and passes). The 43 full layers' densities were 27% off, which misses. On metals the outcome was right for 42 of 43 molecules that react on heating, and 18 of 27 that leave whole, which misses. Another 5 of its slowest cases hadn't ended. No rate was checked for a precursor of Mo, Ru or Hf, on a native oxide, or for any precursor on a layer. These are calculated steps on ideal slabs, and no forecast of whether or where a film grows, even where the methods agree. A rule that we built on such steps called 22 of 50 published cases of selective deposition rightly (44%), where always saying “no selectivity” gets 25."], "members": [{"member": "BuSH [butanethiol]", "note": "C₄H₉S* + H* → BuSH. In r²SCAN+rVV10 its products lie 0.74 eV above that top, which can matter more to its rate.", "r²SCAN+rVV10": 1.1, "rev-vdW-DF2": 0.97, "optB88-vdW": 0.93, "HSE06-D3(BJ)": 1.25, "ωB97M-V": 1.28}, {"member": "aniline", "note": "C₆H₆N* + H* → aniline. In r²SCAN+rVV10 its products lie 0.86 eV above that top, which can matter more to its rate.", "r²SCAN+rVV10": 0.87, "rev-vdW-DF2": 0.77, "optB88-vdW": 0.76, "HSE06-D3(BJ)": 0.9, "ωB97M-V": 0.93}], "agreement": {"margin": 0.03, "all methods": {"on_each_member's_sign": {"agree": 2, "disagree": 0}, "on_each_pair's_order": {"agree": 1, "disagree": 0}}, "rev-vdW-DF2 against r²SCAN+rVV10": {"on_each_member's_sign": {"agree": 2, "disagree": 0}, "on_each_pair's_order": {"agree": 1, "disagree": 0}, "mean_difference": -0.115, "mean_absolute_difference_as_percent_of_the_mean_size": 11.7, "mean_absolute_difference_in_changes_between_members_as_percent_of_their_mean_size": 13.0}, "optB88-vdW against r²SCAN+rVV10": {"on_each_member's_sign": {"agree": 2, "disagree": 0}, "on_each_pair's_order": {"agree": 1, "disagree": 0}, "mean_difference": -0.14, "mean_absolute_difference_as_percent_of_the_mean_size": 14.2, "mean_absolute_difference_in_changes_between_members_as_percent_of_their_mean_size": 26.1}, "HSE06-D3(BJ) against r²SCAN+rVV10": {"on_each_member's_sign": {"agree": 2, "disagree": 0}, "on_each_pair's_order": {"agree": 1, "disagree": 0}, "mean_difference": 0.09, "mean_absolute_difference_as_percent_of_the_mean_size": 9.1, "mean_absolute_difference_in_changes_between_members_as_percent_of_their_mean_size": 52.2}, "ωB97M-V against r²SCAN+rVV10": {"on_each_member's_sign": {"agree": 2, "disagree": 0}, "on_each_pair's_order": {"agree": 1, "disagree": 0}, "mean_difference": 0.12, "mean_absolute_difference_as_percent_of_the_mean_size": 12.2, "mean_absolute_difference_in_changes_between_members_as_percent_of_their_mean_size": 52.2}}}, {"quantity": "the fastest reaction's effective free-energy barrier G at 250 °C, in eV, such that its rate for a site is (kT/h) exp(−G/kT)", "methods_and_checks": ["Each member is the first loss from one small, full layer, of a molecule from its better-held half (or of the nearest pairs, for a disulfide). A molecule's going back as it came is left out of the losses by heat. Which sorts were searched depends on what lies near those molecules, such as a proton of the face's, so a difference between members may be their packings' doing. A lower path, or another reaction altogether, may exist. Plane-wave PAW DFT on slabs in the DFT code. Learned potentials proposed the structures, r²SCAN+rVV10 converged them, and any other method is a single point on those. Energies have no zero-point terms. The fastest of the searched reactions is taken for each member, by transition-state theory at 250 °C and 10 Pa, so its sort can change along the series. No rate can exceed the gas's collisions with a site. A star marks what is bound to the surface, and an amorphous face is one small patch, whose sites may not be typical. A product can fall back until its by-product leaves, or until a further step uses it up, which is assumed to take a second. An H atom that splits off an arriving molecule on a metal is assumed not to return. This method's transition states missed our check against measurements: r²SCAN+rVV10 put 18 of 19, mostly of small molecules on silicon and metals, lower against the gas than experiments do, and was off by 0.38 eV on average (76% of their mean size, or 3.7 decades in a rate at 250 °C), and rev-vdW-DF2 by 0.30 eV (59%). A second check judged r²SCAN+rVV10's mean errors by pass marks that we fixed beforehand. Its measurements are mostly of small molecules, and its desorptions mostly of weakly bound ones, near 200 K. The 55 free-energy barriers to desorption from metals were 22% off, mostly too high, which passes, but is no better than guessing one value for all (rev-vdW-DF2 was 30% off, mostly too low, and misses). Without Au and Ag r²SCAN+rVV10's error is 32%, which would miss. The 31 on bare oxides and graphite were 18% off, which passes (rev-vdW-DF2 was 29% off, and misses). The 20 prefactors of desorption were 1.5 decades off, mostly too high, which only just passes, but is no better than guessing one value for all. The 16 free-energy barriers to a first reaction on metals were 26% off, mostly too low, which misses (rev-vdW-DF2 was 26% off, mostly too low, and misses). The 14 free-energy barriers to a layer's decomposition on metals were 51% off, mostly too high, which misses, and is no better than guessing one value for all (rev-vdW-DF2 was 50% off, and misses). The worst was four times too high, in a perfect layer that left its fragments no free site, and 3 more layers gave no value. The 10 chances that a precursor reacts at a collision were 4.2 decades off, too high in 8, which misses, and is no better than guessing one value for all (rev-vdW-DF2 was 4.0 decades off, too high in 8, and misses). About half of those references are our estimates from the dose that saturates a face, whereas the calculation is for its best site. The 12 chances that H₂ or CH₄ reacts at a collision with a metal were 1.6 decades off, too high in 12, which passes (rev-vdW-DF2 was 1.0 decades off, too high in 10, and passes). The 43 full layers' densities were 27% off, which misses. On metals the outcome was right for 42 of 43 molecules that react on heating, and 18 of 27 that leave whole, which misses. Another 5 of its slowest cases hadn't ended. No rate was checked for a precursor of Mo, Ru or Hf, on a native oxide, or for any precursor on a layer. These are calculated steps on ideal slabs, and no forecast of whether or where a film grows, even where the methods agree. A rule that we built on such steps called 22 of 50 published cases of selective deposition rightly (44%), where always saying “no selectivity” gets 25."], "members": [{"member": "BuSH [butanethiol]", "note": "C₄H₉S* + H* → BuSH. In r²SCAN+rVV10 its products lie 0.74 eV above that top, which can matter more to its rate. In r²SCAN+rVV10 that rate is 10^2.7 s⁻¹.", "r²SCAN+rVV10": 1.07, "rev-vdW-DF2": 0.81, "optB88-vdW": 0.93, "HSE06-D3(BJ)": 1.28, "ωB97M-V": 1.21}, {"member": "aniline", "note": "C₆H₆N* + H* → aniline. In r²SCAN+rVV10 its products lie 0.86 eV above that top, which can matter more to its rate. In r²SCAN+rVV10 that rate is 10^2.3 s⁻¹.", "r²SCAN+rVV10": 1.11, "rev-vdW-DF2": 0.87, "optB88-vdW": 1.14, "HSE06-D3(BJ)": 1.25, "ωB97M-V": 1.24}], "agreement": {"margin": 0.05, "all methods": {"on_each_member's_sign": {"agree": 2, "disagree": 0}, "on_each_pair's_order": {"agree": 0, "disagree": 0, "too_close_to_tell": 1}}, "rev-vdW-DF2 against r²SCAN+rVV10": {"on_each_member's_sign": {"agree": 2, "disagree": 0}, "on_each_pair's_order": {"agree": 0, "disagree": 0, "too_close_to_tell": 1}, "mean_difference": -0.25, "mean_absolute_difference_as_percent_of_the_mean_size": 22.9, "mean_absolute_difference_in_changes_between_members_as_percent_of_their_mean_size": null}, "optB88-vdW against r²SCAN+rVV10": {"on_each_member's_sign": {"agree": 2, "disagree": 0}, "on_each_pair's_order": {"agree": 0, "disagree": 0, "too_close_to_tell": 1}, "mean_difference": -0.055, "mean_absolute_difference_as_percent_of_the_mean_size": 7.8, "mean_absolute_difference_in_changes_between_members_as_percent_of_their_mean_size": null}, "HSE06-D3(BJ) against r²SCAN+rVV10": {"on_each_member's_sign": {"agree": 2, "disagree": 0}, "on_each_pair's_order": {"agree": 0, "disagree": 0, "too_close_to_tell": 1}, "mean_difference": 0.175, "mean_absolute_difference_as_percent_of_the_mean_size": 16.1, "mean_absolute_difference_in_changes_between_members_as_percent_of_their_mean_size": null}, "ωB97M-V against r²SCAN+rVV10": {"on_each_member's_sign": {"agree": 2, "disagree": 0}, "on_each_pair's_order": {"agree": 0, "disagree": 0, "too_close_to_tell": 1}, "mean_difference": 0.135, "mean_absolute_difference_as_percent_of_the_mean_size": 12.4, "mean_absolute_difference_in_changes_between_members_as_percent_of_their_mean_size": null}}}]}